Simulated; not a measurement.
{"formula": "YCuSe2", "space_group": "C2/m", "property": "point defect", "of": {"defect": "interstitial H"}, "method": {"name": "HSE06 supercell at one k-point, with the atoms held where r²SCAN left them after a search in PBEsol, and corrected for its size", "program": "VASP 6.6.1, with our DFT code for the band gap and the permittivities, and pydefect 0.10.1 for the correction", "known_error": "Hydrogen's levels were 0.09 eV from measured ones on average in eight semiconductors."}, "notes": ["Charges from +1 to −1 were calculated, in a supercell of 48 atoms whose images lie 9.6 Å apart. There, at one mean-value k-point, away from Γ, VASP relaxed 13 defect structures with PBEsol, and then, with r²SCAN, the best at each charge that the defect held. A relaxation stops, often at its first step in the second functional, once it is predicted to gain under 4 meV more in the first or 8 meV in the second, and that gain is counted. One that runs out of steps may have up to 50 meV left. The size correction (after Kumagai and Oba) uses a static permittivity of 11.2 to 15.9 by axis.", "Only its likeliest places were calculated, so a lower one may have been missed. Only the nearest neighbours are listed, so longer bonds may be left out.", "The remaining notes are on the crystal's structure and ground state.", "r²SCAN puts Cu's and Ag's filled d levels too high, so such a compound's gap is typically 0.6 to 1.1 eV too narrow, and can close."], "structure": {"cell": {"a": 14.556, "b": 4.07, "c": 7.088, "beta": 117.98}, "sites": [["Y", "4i", 0.2496, 0, 0.255], ["Cu", "4i", 0.0642, 0, 0.4056], ["Se", "4i", 0.1267, 0, 0.7954], ["Se", "4i", 0.3805, 0, 0.7058]], "relaxed_in": "r²SCAN", "starting_structure": "a guess, made by putting other elements into another crystal's structure, and relaxing or resizing it with learned potentials"}, "values": {"host_band_gap_eV": 1.97, "stable_charges": [1, -1], "transition_levels": [{"charges": "+1/-1", "above_valence_band_eV": 0.91, "below_conduction_band_eV": 1.06}]}, "ground_state": {"method": "r²SCAN", "program": "our DFT code", "energy_above_hull_meV_per_atom": 3, "magnetic_order": "none"}, "notes_on_the_results": {"notes": ["VASP then ran HSE06 on four of the defect's structures and on the perfect cell, with the atoms held. Those are the states that were stable in r²SCAN or might become so, and the hybrid hasn't tested any other charge. The valence-band top is the perfect cell's highest level, moved by r²SCAN's step from its k-point to the true top, and the gap of 2.0 eV is HSE06's by our DFT code.", "As the Fermi level rises through the gap, the defect's charge goes from +1 to −1. (+1/−1) lies 0.91 eV above the valence-band top and 1.06 eV below the conduction-band bottom. It takes more than one electron at once (negative U), and there the charge 0 lies 0.34 eV higher.", "Counting from the valence-band top, the study from r²SCAN's energies, in the same gap, has (+1/−1) at 0.89 eV.", "At a charge of +1, it has 1 Se at 1.56 Å. At a charge of −1, it has 1 Cu at 1.78 Å and 3 Y at 2.18 to 2.24 Å."]}, "run_times": {"this_property": ["Our DFT code, r²SCAN single point (8 atoms, 48 k-points): 8 s on 4 vCPUs (Intel Xeon).", "Our DFT code, HSE06 single point with band energies (8 atoms, 108 k-points, bands at 2 k-points): 66 s on 16 vCPUs (AMD EPYC).", "Our DFT code, r²SCAN single point with band energies (8 atoms, 108 k-points, bands at 4 k-points): 11 s on 4 vCPUs (Intel Xeon).", "Our DFT code, r²SCAN DFPT Γ-point phonons, permittivity and Born charges with their ground state (8 atoms, 135 k-points, further k-points of its own for the field's response): 59 s on 16 vCPUs (AMD EPYC).", "pydefect, finite-size charge corrections, 20 runs: 2 to 3 s each on 4 vCPUs, summing to 42 s.", "Its runs, timed or not, include those on the perfect crystal, and the semilocal search for the defect's structures."]}}